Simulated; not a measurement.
{"formula": "Li2CdW2O8", "space_group": "P-1", "property": "spin–orbit splittings at the band edges", "method": {"name": "r²SCAN with spin–orbit coupling", "program": "dft", "known_error": "In our tests on 11 semiconductors with no atom heavier than tellurium, r²SCAN's split-off energies were typically 5% under the measured ones (in Carrier and Wei, arXiv:cond-mat/0403409), while its gaps are usually too narrow, and its spin splittings have had only one test against measurement (Sakano et al., arXiv:1205.3005)."}, "notes": ["The bands, and so the gap, were made self-consistent with spin–orbit coupling, with no atom moved.", "The crystal has an inversion, which with time reversal keeps every level twofold, so no band's spins are split.", "Coordinates of k are in the reciprocal axes of the conventional cell.", "The remaining notes are on the crystal's structure and ground state.", "In a wide-gap oxide of Ti, V, Nb, Ta, Mo or W, the gap in r²SCAN is typically 0 to 15% below the measured edge of absorption, by our tests."], "structure": {"cell": {"a": 4.997, "b": 5.776, "c": 6.078, "alpha": 109.8, "beta": 91.04, "gamma": 114.95}, "sites": [["Li", "2i", 0.468, 0.9174, 0.2628], ["Cd", "1a", 0, 0, 0], ["W", "2i", 0.2338, 0.4674, 0.6613], ["O", "2i", 0.0223, 0.7454, 0.2114], ["O", "2i", 0.0578, 0.7187, 0.6574], ["O", "2i", 0.4528, 0.2814, 0.5375], ["O", "2i", 0.4997, 0.7425, 0.9238]], "relaxed_in": "r²SCAN", "starting_structure": "a calculated one from the Open Quantum Materials Database"}, "values": {"r²SCAN_gap_without_the_coupling_eV": 3.59, "r²SCAN_gap_with_the_coupling_eV": 3.56, "valence_top_at": "zone-boundary point k = (0.5, −0.5, 0)", "conduction_bottom_at": "near k = (0.23, −0.54, 0.39)", "valence_spin_splitting_meV": 0, "valence_spin_splitting_coefficient_α_eV_Å": 0, "conduction_spin_splitting_meV": 0, "conduction_spin_splitting_coefficient_α_eV_Å": 0}, "ground_state": {"method": "r²SCAN", "program": "dft", "energy_above_hull_meV_per_atom": 6, "magnetic_order": "none"}, "notes_on_the_results": {"notes": ["Without the coupling, neither edge is a threefold level that lies clear of the other bands, so no split-off energy is given."]}, "run_times": {"this_property": ["r²SCAN+SOC single point with band energies (13 atoms, 64 k-points, with a search for the band edges over many further k-points): 8 s on 16 vCPUs (Intel Xeon)."]}}